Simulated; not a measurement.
{"material": "amorphous SiO₂/largely crystalline HfO₂ with an oxide layer of Ba, at 10.9×10¹⁴ cations/cm²", "family": "thinner and thicker dipole layers between amorphous silica and largely crystalline hafnia", "design": {"dopant": "Ba", "codopant": null, "share": 50, "cations": 12}, "added_cations_1e14_per_cm2": {"Ba": 10.88}, "method": "Learned potentials made this structure. NEP89 quenched the two films, and PET-MAD relaxed them, and then, with every mass set to 25 u, melted the middle of the stack at 5000 K, held it at 3200 K for 4.5 ps, cooled it to 1400 K in 9 ps and then to 100 K, and relaxed it. r²SCAN at 500 eV (PAW, Γ point, dipole correction) then relaxed it for up to 12 steps, towards 0.12 eV/Å. Atoms tagged 0 stayed where the potentials put them, and those tagged 2 moved as one body. The undoped stacks' and crystalline oxides' values were calculated beforehand in the DFT code, with the same PAW files. A threshold shift is the vacuum step of a blank, which is the same stack with a layer of HfO₂, less this stack's. The blank's layer has as many cations as this one. What HSE06 adds to the blank is taken from a blank with eight. No cell was tested for whether bonds still join the silica to the hafnia.", "check_against_measurements": "At this dose the method failed its check. With La, Al and Y, mean shifts from the blank were 0.37 V off, where predicting no shift gives 0.29, though the three came out in the measured order. From the stack with no layer, which wasn't the check's zero, they were 0.20 V off. The measured values were interpolated or scaled from other doses, and the other elements and quantities are unchecked at this one. No measured shift was compared for Ba.", "limits": "There is no silicon channel, gate metal or fixed charge, and the layer was put at the interface by hand. The potentials have no explicit long-range electrostatics. PET-MAD's energies favour large dipoles more than r²SCAN's do, so it probably exaggerates differences between layers. The slab's free faces can set its gap. The melt's height is fixed by an assumed volume for each oxide, which the added thickness mostly repeats.", "note": "This is one small glass. Its step scatters from glass to glass by 0.6 to 1.2 V, depending on the layer, so only the mean of many is a prediction. A state's shares are as the DFT code divides it among the atoms, and another division would give other shares.", "zero_of_the_shifts": "The blank only adds HfO₂ to HfO₂, which should shift nothing, yet its vacuum step lies 0.41 ± 0.05 V from that of the stack with no layer, for an unknown cause. So the zero of these shifts is unsure by about that much, and those from the blank were mostly more negative than the measured ones.", "threshold_shift_of_all_cells_V": {"mean": -1.905, "standard_error": 0.092, "cells": 128, "mean_from_the_stack_with_no_layer": -1.495}, "r2SCAN": {"vacuum_step_hafnia_less_silica_eV": -0.202, "slab_gap_eV": 3.782, "highest_filled_state_shares": {"Si": 0.0, "O": 0.89, "Hf": 0.0, "Ba": 0.1}, "lowest_empty_state_shares": {"Si": 0.01, "O": 0.46, "Hf": 0.12, "Ba": 0.42}, "threshold_shift_V": -0.538, "largest_force_left_eV_per_angstrom": 0.1, "dopants": {"Ba": {"effective_coordination_number": 6.07, "oxygen_bond_angstrom": 2.719, "share_of_its_oxygens_on_Si": 0.58, "share_of_its_oxygens_on_Hf": 0.4}}, "Si_O_Si_bridges": 42, "oxygens_on_one_Si": 13, "O_O_bonds": 0}, "structure_from_the_learned_potentials": {"cell_angstrom": [10.5, 10.5, 32.0], "elements": "Si O O Si Si Si Si O O Si Si O Si O O O O O O Si O O Si O O O O Si O Si O Si O O O O O O Si O O O Si O Si O Si Si O Si O Si Si O O Si O O O O O O O Si O Si O O O O O O O O O O Hf O O O O O O Hf Hf O Hf Hf Hf Hf O Hf O O Hf Hf Hf O O O O O O Hf Hf O O O O O O O Hf O O Hf O O O O O Hf O Hf O O O O O O O Hf O Hf O Hf Hf O O O Hf O Hf Hf Ba Ba Ba Ba O O Ba O O O O O Ba Ba O Ba O O Ba Ba O O Ba Ba", "tags": "111001111100101010001101100110101000101010111000011100101001101101110101111211211211111112111211211121221121112122111221211122121221121121112211111111111111111111111111", "positions_angstrom": [[9.944, 9.423, 13.97], [4.301, 4.121, 10.826], [1.608, 0.407, 11.327], [3.596, 3.694, 6.586], [5.059, 10.08, 8.406], [5.636, 5.008, 14.984], [1.44, 5.257, 12.817], [5.118, 6.385, 11.55], [9.871, 9.905, 12.308], [1.926, 7.51, 11.17], [6.963, 6.134, 8.174], [6.933, 4.547, 8.464], [0.359, 9.967, 11.006], [4.485, 0.013, 5.196], [5.426, 4.442, 13.354], [4.47, 0.942, 7.71], [0.866, 9.839, 14.583], [0.477, 1.61, 7.853], [4.698, 9.013, 7.259], [1.615, 8.083, 7.045], [3.063, 5.244, 12.86], [10.23, 5.789, 9.319], [4.222, 6.594, 6.539], [0.714, 4.539, 11.52], [7.912, 3.351, 10.754], [10.227, 4.294, 7.196], [6.672, 10.283, 8.573], [4.541, 9.348, 11.705], [2.72, 2.338, 12.702], [5.058, 1.201, 6.193], [6.897, 1.186, 16.024], [3.952, 9.093, 5.795], [9.989, 0.027, 9.725], [4.401, 7.62, 5.259], [2.312, 8.982, 5.836], [0.42, 6.954, 6.973], [1.241, 6.888, 12.545], [8.428, 6.353, 7.471], [4.271, 3.089, 9.58], [5.656, 6.439, 7.282], [0.827, 8.499, 10.549], [4.059, 3.789, 8.134], [2.926, 1.365, 11.465], [3.165, 1.995, 9.986], [7.183, 3.249, 9.368], [4.502, 2.638, 5.742], [7.608, 0.792, 7.674], [0.862, 3.185, 7.67], [8.03, 2.126, 8.545], [6.516, 7.152, 11.151], [9.483, 7.927, 14.224], [1.006, 5.06, 10.003], [9.959, 5.845, 7.712], [2.048, 3.235, 6.57], [7.636, 6.712, 12.167], [10.395, 0.1, 8.107], [6.859, 6.973, 9.56], [1.39, 3.783, 9.097], [3.802, 5.15, 5.938], [4.474, 9.646, 9.825], [4.69, 9.226, 13.411], [8.996, 0.065, 7.245], [8.734, 10.371, 14.591], [4.5, 5.023, 12.135], [0.916, 9.347, 7.846], [7.978, 1.335, 14.813], [5.765, 2.448, 9.599], [6.126, 8.746, 11.432], [6.688, 1.162, 6.358], [2.142, 6.229, 10.183], [2.917, 7.122, 7.454], [7.249, 5.173, 15.088], [4.082, 10.427, 22.853], [1.994, 5.303, 19.836], [9.463, 1.316, 18.555], [6.9, 0.379, 26.804], [7.538, 5.44, 19.944], [1.61, 3.62, 22.085], [8.83, 6.156, 25.164], [6.556, 5.09, 21.715], [4.003, 2.626, 22.632], [10.094, 4.115, 24.422], [1.349, 7.82, 19.994], [9.165, 0.778, 20.376], [8.268, 7.973, 18.465], [10.014, 7.77, 17.456], [2.496, 1.868, 21.011], [5.538, 6.923, 22.03], [0.307, 2.437, 23.359], [5.427, 5.956, 25.673], [9.277, 7.628, 23.014], [5.734, 2.446, 23.956], [4.893, 9.766, 20.559], [3.74, 9.547, 25.632], [6.121, 10.418, 21.946], [10.465, 6.062, 23.864], [7.766, 7.734, 24.458], [3.966, 5.144, 21.958], [1.32, 2.54, 19.587], [6.724, 8.748, 17.53], [6.812, 4.957, 26.648], [0.183, 4.778, 18.151], [0.532, 7.657, 24.928], [5.66, 9.998, 25.613], [10.148, 8.1, 21.119], [6.636, 8.584, 22.736], [7.574, 2.822, 24.714], [6.306, 6.32, 23.918], [2.397, 6.868, 17.151], [3.779, 7.636, 23.243], [2.152, 2.619, 24.548], [1.39, 8.242, 22.396], [2.904, 0.691, 24.376], [6.225, 8.026, 25.784], [5.894, 4.323, 19.282], [2.301, 6.341, 21.501], [8.776, 3.899, 19.904], [6.545, 0.411, 23.996], [4.786, 4.243, 24.65], [7.257, 0.448, 20.383], [3.673, 6.687, 26.176], [3.044, 4.127, 23.667], [0.265, 5.82, 21.824], [3.134, 9.239, 21.459], [8.708, 9.413, 25.075], [10.052, 0.947, 24.519], [1.647, 0.95, 22.699], [9.064, 2.543, 26.753], [6.578, 7.265, 20.256], [2.0, 5.782, 24.141], [4.62, 1.433, 25.2], [0.226, 4.067, 20.227], [9.233, 6.712, 19.961], [8.342, 1.072, 25.634], [4.113, 2.367, 19.929], [10.37, 9.438, 23.869], [8.466, 4.198, 25.849], [9.886, 2.324, 21.605], [9.764, 9.979, 22.005], [6.321, 2.162, 22.035], [2.623, 7.814, 24.931], [1.618, 9.746, 24.68], [5.239, 3.614, 21.066], [0.964, 6.616, 18.397], [8.011, 3.24, 17.407], [8.42, 4.359, 12.852], [5.608, 0.393, 18.28], [7.482, 0.607, 11.179], [9.085, 2.484, 15.133], [2.741, 1.421, 16.54], [6.83, 8.156, 14.405], [3.215, 8.332, 11.612], [2.262, 0.022, 20.233], [0.743, 4.731, 14.13], [4.285, 0.512, 11.827], [3.843, 7.44, 20.722], [2.823, 7.899, 14.572], [4.723, 1.656, 14.39], [5.023, 3.878, 15.953], [4.947, 6.794, 18.04], [9.391, 9.306, 19.627], [7.641, 6.085, 17.975], [0.986, 10.416, 17.798], [3.041, 3.576, 17.689], [7.214, 1.681, 13.425], [4.952, 6.464, 15.214], [9.585, 5.914, 15.719], [1.065, 1.964, 14.576]]}, "structure_after_r2SCAN": {"cell_angstrom": [10.5, 10.5, 32.0], "elements": "Si O O Si Si Si Si O O Si Si O Si O O O O O O Si O O Si O O O O Si O Si O Si O O O O O O Si O O O Si O Si O Si Si O Si O Si Si O O Si O O O O O O O Si O Si O O O O O O O O O O Hf O O O O O O Hf Hf O Hf Hf Hf Hf O Hf O O Hf Hf Hf O O O O O O Hf Hf O O O O O O O Hf O O Hf O O O O O Hf O Hf O O O O O O O Hf O Hf O Hf Hf O O O Hf O Hf Hf Ba Ba Ba Ba O O Ba O O O O O Ba Ba O Ba O O Ba Ba O O Ba Ba", "tags": "111001111100101010001101100110101000101010111000011100101001101101110101111211211211111112111211211121221121112122111221211122121221121121112211111111111111111111111111", "positions_angstrom": [[10.104, 9.57, 13.957], [4.416, 4.182, 10.795], [1.676, 0.451, 11.29], [3.596, 3.694, 6.586], [5.059, 10.08, 8.406], [5.823, 5.128, 14.914], [1.568, 5.287, 12.801], [5.213, 6.452, 11.54], [9.946, 10.018, 12.297], [1.992, 7.542, 11.15], [6.963, 6.134, 8.174], [6.933, 4.547, 8.464], [0.422, 10.012, 10.994], [4.485, 0.013, 5.196], [5.573, 4.505, 13.313], [4.47, 0.942, 7.71], [1.076, 9.931, 14.474], [0.477, 1.61, 7.853], [4.698, 9.013, 7.259], [1.615, 8.083, 7.045], [3.187, 5.288, 12.83], [10.251, 5.797, 9.319], [4.222, 6.594, 6.539], [0.808, 4.563, 11.522], [7.945, 3.378, 10.742], [10.227, 4.294, 7.196], [6.672, 10.283, 8.573], [4.6, 9.404, 11.651], [2.798, 2.406, 12.669], [5.058, 1.201, 6.193], [7.054, 1.368, 15.991], [3.952, 9.093, 5.795], [10.023, 0.048, 9.724], [4.401, 7.62, 5.259], [2.312, 8.982, 5.836], [0.42, 6.954, 6.973], [1.329, 6.905, 12.522], [8.428, 6.353, 7.471], [4.319, 3.121, 9.579], [5.656, 6.439, 7.282], [0.879, 8.534, 10.558], [4.059, 3.789, 8.134], [2.984, 1.413, 11.447], [3.191, 2.058, 9.974], [7.204, 3.26, 9.369], [4.502, 2.638, 5.742], [7.608, 0.792, 7.674], [0.862, 3.185, 7.67], [8.03, 2.126, 8.545], [6.595, 7.226, 11.12], [9.589, 8.092, 14.189], [1.045, 5.082, 9.991], [9.959, 5.845, 7.712], [2.048, 3.235, 6.57], [7.749, 6.814, 12.108], [10.395, 0.1, 8.107], [6.887, 7.003, 9.529], [1.39, 3.783, 9.097], [3.802, 5.15, 5.938], [4.462, 9.643, 9.811], [4.79, 9.318, 13.35], [8.996, 0.065, 7.245], [8.994, 10.588, 14.645], [4.623, 5.076, 12.11], [0.916, 9.347, 7.846], [8.128, 1.503, 14.783], [5.793, 2.445, 9.588], [6.187, 8.815, 11.366], [6.688, 1.162, 6.358], [2.178, 6.263, 10.144], [2.917, 7.122, 7.454], [7.426, 5.33, 15.015], [4.376, 10.838, 22.696], [2.271, 5.659, 19.693], [9.765, 1.667, 18.424], [7.202, 0.774, 26.662], [7.837, 5.793, 19.835], [1.912, 4.014, 21.949], [9.132, 6.551, 25.022], [6.846, 5.44, 21.597], [4.296, 3.019, 22.5], [10.396, 4.51, 24.281], [1.607, 8.2, 19.81], [9.447, 1.142, 20.238], [8.543, 8.3, 18.308], [10.295, 8.07, 17.312], [2.8, 2.233, 20.889], [5.837, 7.301, 21.897], [0.601, 2.835, 23.228], [5.73, 6.351, 25.532], [9.587, 8.031, 22.88], [6.033, 2.852, 23.822], [5.224, 10.068, 20.468], [4.043, 9.942, 25.49], [6.425, 10.802, 21.825], [10.762, 6.458, 23.73], [8.069, 8.129, 24.316], [4.258, 5.52, 21.822], [1.6, 2.885, 19.478], [6.957, 9.003, 17.38], [7.115, 5.352, 26.506], [0.458, 5.101, 18.031], [0.835, 8.052, 24.786], [5.962, 10.393, 25.472], [10.438, 8.466, 20.966], [6.944, 8.964, 22.595], [7.876, 3.217, 24.572], [6.614, 6.705, 23.775], [2.69, 7.165, 17.033], [4.109, 8.052, 23.122], [2.454, 3.014, 24.407], [1.706, 8.591, 22.236], [3.207, 1.086, 24.234], [6.528, 8.421, 25.642], [6.188, 4.691, 19.154], [2.584, 6.686, 21.362], [9.052, 4.246, 19.781], [6.848, 0.806, 23.855], [5.088, 4.638, 24.509], [7.536, 0.85, 20.238], [3.976, 7.082, 26.034], [3.339, 4.522, 23.539], [0.539, 6.204, 21.679], [3.441, 9.595, 21.341], [9.011, 9.808, 24.933], [10.355, 1.342, 24.377], [1.938, 1.346, 22.569], [9.367, 2.938, 26.611], [6.853, 7.614, 20.123], [2.303, 6.177, 24.0], [4.923, 1.828, 25.058], [0.503, 4.41, 20.107], [9.487, 7.085, 19.836], [8.645, 1.466, 25.493], [4.396, 2.748, 19.782], [10.675, 9.835, 23.73], [8.769, 4.593, 25.707], [10.191, 2.699, 21.471], [10.102, 10.359, 21.842], [6.61, 2.542, 21.899], [2.926, 8.209, 24.79], [1.921, 10.141, 24.538], [5.524, 3.987, 20.934], [1.25, 6.938, 18.264], [8.113, 3.497, 17.328], [8.548, 4.446, 12.813], [5.805, 0.639, 18.192], [7.556, 0.661, 11.171], [9.165, 2.731, 15.038], [2.885, 1.662, 16.365], [6.966, 8.303, 14.323], [3.282, 8.357, 11.603], [2.607, 0.389, 20.095], [0.913, 4.786, 14.142], [4.352, 0.571, 11.766], [4.107, 7.796, 20.591], [2.964, 7.982, 14.48], [4.838, 1.766, 14.35], [5.256, 4.009, 15.919], [5.247, 7.028, 17.906], [9.638, 9.664, 19.476], [7.934, 6.4, 17.844], [1.237, 10.654, 17.725], [3.184, 3.854, 17.53], [7.344, 1.731, 13.383], [5.118, 6.573, 15.107], [9.77, 6.092, 15.674], [1.12, 2.065, 14.519]]}, "run_times": ["melt and quench of 2 cells with the learned potential PET-MAD, 64 runs (168 atoms): 2,013 to 5,289 s each on 4 vCPUs (AMD EPYC, Intel Xeon).", "r²SCAN relaxation, 127 runs (168 atoms): 137 to 1,746 s each on 16 vCPUs (AMD EPYC, Intel Xeon).", "HSE06 single point, 4 runs (168 atoms): 495 to 1,125 s each on 16 vCPUs (AMD EPYC, Intel Xeon).", "r²SCAN relaxation (168 atoms): 643 s on 16 vCPUs (AMD EPYC)."]}